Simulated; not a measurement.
{"formula": "TiNi2P2", "space_group": "P-3m1", "property": "optical response and colour of a metal", "method": {"name": "r²SCAN", "program": "dft", "known_error": "In our tests on 21 metals, its reflectance near 633 nm missed the measured one by 4 percentage points in the median, but by 19 to 28 in copper, TiN and AuAl₂, and in an earlier test by 38 in VN."}, "notes": ["The spectrum is that of independent particles, without local fields or spin–orbit coupling. The free electrons' damping isn't calculated, but taken as 0.1 eV. The transitions between bands are smeared by 0.1 eV, and their lifetimes, which would smooth peaks and dips, are left out.", "A reflectance is a flat surface's at normal incidence, and the colour is that of its mirror reflection in daylight. They and ε are means over polarisations. The film is free-standing and has that mean ε, and the sunlight is AM1.5G. The sphere is far smaller than the wavelength, and a value for a range is a mean over photon energy.", "These are the figures of the magnetic order that is given, and can change much with that order. The plasma energy and colour can be far off if the moments are false.", "The lowest plasmon is taken as the first energy at which ε₁ rises through zero with an ε₂ under 2, or under 5 if that zero is sharp. The strongest peak of energy loss can lie far higher. Over 8 eV ε₁ often grazes zero, so the plasmon can be many eV wide, and another zero could have counted. Its energy hasn't been tested against measurement."], "caution": "The crystal's structure or ground state is in some doubt; see the notes after the results.", "values": {"unscreened_plasma_energy_of_free_electrons_eV": 4.05, "least_unscreened_plasma_energy_over_polarisations_eV": 3.87, "polarisation_of_plasmon_and_onset": "along c", "lowest_plasmon_eV": 8.87, "interband_onset_eV": null, "reflectance_percent": {"450 nm": 50, "550 nm": 53, "633 nm": 52, "650 nm": 52}, "permittivity_at_633_nm": {"ε1": 2.2, "ε2": 20}, "interband_ε2": {"0.5 eV": 50, "0.75 eV": 18, "1 eV": 16, "1.25 eV": 18, "1.5 eV": 19, "2 eV": 20, "3 eV": 14, "5 eV": 7.1}, "colour_CIELAB": {"L*": 77, "a*": 0, "b*": 2, "C*": 2}, "sunlight_absorbed_by_an_opaque_piece_percent": 44, "daylight_through_a_10_nm_film_percent": 24, "width_of_hyperbolic_range_eV": 0.0, "absorption_of_a_small_sphere_in_water_um2_per_um3": {"400 to 700 nm": 15, "700 to 1350 nm": 7.0}, "mean_interband_ε2_from_800_to_2500_nm": 20}, "structure": {"cell": {"a": 3.631, "c": 5.796}, "sites": [["Ti", "1a", 0, 0, 0], ["Ni", "2d", "1/3", "2/3", 0.3596], ["P", "2d", "1/3", "2/3", 0.747]], "relaxed_in": "r²SCAN", "starting_structure": "a calculated one from the Alexandria database"}, "ground_state": {"method": "r²SCAN", "program": "dft", "energy_above_hull_meV_per_atom": 15, "magnetic_order": "antiferromagnetic"}, "notes_on_the_results": {"notes": ["The free electrons' plasma energy is 4.05 eV (3.9 across c and 4.4 along c). The plasmon is given for light polarised along c, where the crystal conducts best. That polarisation's ε₁ first rises through zero at 1.41 eV, but with an ε₂ of 15 that is too damped to count as a plasmon. The lowest zero that is sharp, or has little loss, is the plasmon at 8.87 eV.", "Up to 8 eV, the mean ε₂ of the transitions between bands has local peaks of 20 at 1.9 eV and 7.9 at 6.7 eV. For light polarised along c, the ε₂ of the transitions between bands is already over 1 at 0.3 eV, the lowest energy that is looked at, so no onset is given. A clear window, in which it stays under 1 just above the plasmon, is looked for only where the plasmon lies under 5 eV.", "The absorption of a small sphere of it in water has no strong, clear peak between 0.5 and 5 eV, but rises to 67 μm² per μm³ by 5 eV. The sphere's plasmon needs ε₁ near −3.5 and a small ε₂.", "From 5.27 eV to 5.80 eV, ε₁ is negative for one polarisation and positive for another, and that is the widest of several such stretches. But to count as hyperbolic it has to be larger in size than ε₂ in both, and no such range is 0.05 eV wide. Within that stretch it comes nearest at 5.37 eV, where ε is 1.1 + 5.0i across c and −1.2 + 5.8i along c.", "The remaining notes are on the crystal's structure and ground state.", "DFT often gives a metal weak moments that the real one lacks, so this one's may not be real."]}, "run_times": {"this_property": ["r²SCAN single point with independent-particle optics (10 atoms, 882 k-points, 131 bands, k·p interpolation between the k-points, spin-polarised): 92 s on 16 vCPUs (AMD EPYC)."]}}